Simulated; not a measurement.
{"formula": "MgTi4O8", "space_group": "P1", "property": "electronic permittivity and Born charges", "method": {"name": "HSE06 perturbation theory, with the ions held, on the structure from r²SCAN+U (U = 1.4 eV on Ti), in its magnetic order", "program": "dft", "known_error": "In our tests of HSE06 on 15 magnetic insulators, beside four in which it gave no value or didn't finish, the electronic permittivity was typically 6% from the measured one, and no crystal's mean error was much over 10%, except in two compounds of Eu, whose values were 20 and 51% too high."}, "notes": ["The indices and the reflectance, at normal incidence, hold well below the gap and above the vibrations, and the polarisability is by Clausius and Mossotti's relation. A single permittivity is a mean over directions, and the single index and the reflectance follow from the mean electronic permittivity. The principal indices are listed lowest first, and the birefringence is their spread.", "Tensors have x along a and y in the plane of a and b, and a Born tensor is that of the atom at its site's listed position, with a row for each direction of the field. An element's sites are numbered in the structure's order.", "The structure's stability wasn't tested in HSE06.", "The remaining notes are on the crystal's structure and ground state.", "r²SCAN+U can choose the wrong magnetic order, or give one to a crystal that really has none.", "A U can give moments to a compound with one d electron that really has none, as it does the metal SrVO₃, and VO₂, whose ions really pair.", "With a U, an order of the d orbitals can distort a crystal far more than it really does."], "caution": "Some of these results are doubtful; see the notes after them.", "values": {"electronic_permittivity": 5.28, "refractive_index": 2.3, "principal_refractive_indices": [2.174, 2.296, 2.416], "birefringence": 0.242, "reflectance_below_the_gap": 0.155, "electronic_polarisability_Å3_per_formula_unit": 22.0, "electronic_permittivity_tensor": [[4.87, 0.36, 0.07], [0.36, 5.71, -0.04], [0.07, -0.04, 5.26]], "born_charges_e": [{"site": "Mg1", "mean": 1.91, "tensor": [[1.74, 0.12, -0.03], [0.09, 1.89, -0.03], [0.23, -0.22, 2.1]]}, {"site": "Mg2", "mean": 1.92, "tensor": [[1.58, 0.1, 0.04], [0.12, 2.08, 0.02], [0.37, 0.03, 2.08]]}, {"site": "Ti1", "mean": 6.02, "tensor": [[5.89, 0.17, 0.6], [-0.07, 6.79, -0.13], [0.46, -0.01, 5.38]]}, {"site": "Ti2", "mean": 3.67, "tensor": [[4.91, -0.63, 0.59], [-0.1, 2.44, -0.17], [0.49, -0.22, 3.67]]}, {"site": "Ti3", "mean": 4.74, "tensor": [[4.96, 0.02, 1.08], [0.02, 4.7, -0.35], [1.12, -0.4, 4.57]]}, {"site": "Ti4", "mean": 5.12, "tensor": [[5.12, -0.11, 1.24], [-0.08, 5.02, -0.4], [1.26, -0.45, 5.22]]}, {"site": "Ti5", "mean": 5.73, "tensor": [[5.11, 0.27, -0.26], [0.16, 6.07, 0.1], [-0.99, 0.26, 6.0]]}, {"site": "Ti6", "mean": 4.03, "tensor": [[5.0, 0.03, -0.5], [0.15, 3.71, 0.13], [-0.56, 0.02, 3.37]]}, {"site": "Ti7", "mean": 3.62, "tensor": [[3.41, 0.41, -0.42], [0.48, 4.63, 0.17], [0.29, -0.12, 2.81]]}, {"site": "Ti8", "mean": 3.73, "tensor": [[3.45, 0.46, -0.05], [0.3, 4.44, -0.18], [0.21, -0.08, 3.29]]}, {"site": "O1", "mean": -2.56, "tensor": [[-1.98, -0.38, -0.12], [-0.19, -3.9, 0.04], [0.07, -0.11, -1.8]]}, {"site": "O2", "mean": -2.7, "tensor": [[-2.34, -0.83, -0.13], [-1.08, -4.01, -0.05], [-0.01, 0.03, -1.74]]}, {"site": "O3", "mean": -2.66, "tensor": [[-2.22, -0.8, 0.13], [-0.54, -3.75, 0.2], [-0.15, -0.21, -1.99]]}, {"site": "O4", "mean": -2.43, "tensor": [[-2.12, -0.32, 0.02], [-0.55, -3.45, -0.21], [0.07, 0.27, -1.73]]}, {"site": "O5", "mean": -1.88, "tensor": [[-1.23, 0.18, -0.43], [0, -0.87, 0.09], [-0.29, 0.14, -3.55]]}, {"site": "O6", "mean": -2.54, "tensor": [[-1.16, 0.07, -0.66], [0.08, -1.03, 0.24], [-0.1, 0.05, -5.42]]}, {"site": "O7", "mean": -2.62, "tensor": [[-3.14, -0.86, -0.11], [-1.23, -3.53, 0.02], [0.1, 0.29, -1.21]]}, {"site": "O8", "mean": -2.76, "tensor": [[-2.57, -0.24, -0.1], [0.12, -4.56, 0.04], [-0.06, -0.26, -1.15]]}, {"site": "O9", "mean": -2.56, "tensor": [[-4.05, 0.88, -0.87], [0.87, -1.43, 0.21], [-1.13, 0.33, -2.19]]}, {"site": "O10", "mean": -2.48, "tensor": [[-4.25, 1.0, -0.84], [1.04, -1.29, 0.33], [-1.1, 0.43, -1.91]]}, {"site": "O11", "mean": -2.59, "tensor": [[-4.17, 0.96, 0.37], [0.81, -1.23, -0.15], [-0.26, 0.11, -2.36]]}, {"site": "O12", "mean": -2.84, "tensor": [[-4.6, 0.75, -0.12], [0.99, -1.5, 0.12], [-0.03, 0.11, -2.43]]}, {"site": "O13", "mean": -2.59, "tensor": [[-2.45, -0.53, 0.18], [-0.57, -3.86, 0], [-0.02, -0.01, -1.44]]}, {"site": "O14", "mean": -2.7, "tensor": [[-2.55, -0.42, 0.07], [-0.46, -4.03, -0.02], [-0.04, 0.05, -1.53]]}, {"site": "O15", "mean": -2.2, "tensor": [[-1.22, -0.08, 0.13], [-0.18, -1.48, 0.16], [0, 0.01, -3.9]]}, {"site": "O16", "mean": -2.37, "tensor": [[-1.12, -0.22, 0.2], [-0.21, -1.83, -0.19], [0.09, -0.06, -4.14]]}]}, "structure": {"cell": {"a": 6.582, "b": 7.713, "c": 7.759, "alpha": 60.29, "beta": 67.76, "gamma": 72.56}, "sites": [["Mg", "1a", 0, 0, 0], ["Mg", "1a", 0.0014, 0.5041, 0.0028], ["Ti", "1a", 0.0609, 0.3903, 0.6934], ["Ti", "1a", 0.0616, 0.8926, 0.6878], ["Ti", "1a", 0.2577, 0.2881, 0.2953], ["Ti", "1a", 0.2649, 0.7902, 0.2905], ["Ti", "1a", 0.4539, 0.0349, 0.7014], ["Ti", "1a", 0.4573, 0.5322, 0.7046], ["Ti", "1a", 0.839, 0.1258, 0.3359], ["Ti", "1a", 0.8403, 0.6284, 0.3346], ["O", "1a", 0.1029, 0.1394, 0.685], ["O", "1a", 0.1162, 0.6227, 0.689], ["O", "1a", 0.1757, 0.5254, 0.3674], ["O", "1a", 0.1792, 0.0256, 0.3592], ["O", "1a", 0.3259, 0.4077, 0.0231], ["O", "1a", 0.3273, 0.9108, 0.0148], ["O", "1a", 0.3761, 0.8153, 0.7021], ["O", "1a", 0.3773, 0.2959, 0.7036], ["O", "1a", 0.5105, 0.1807, 0.3846], ["O", "1a", 0.5139, 0.6806, 0.3752], ["O", "1a", 0.7572, 0.9847, 0.6502], ["O", "1a", 0.7689, 0.4906, 0.6488], ["O", "1a", 0.9155, 0.3684, 0.308], ["O", "1a", 0.9158, 0.8732, 0.304], ["O", "1a", 0.9298, 0.7692, 0.0027], ["O", "1a", 0.9376, 0.273, 0.9924]], "relaxed_in": "r²SCAN+U (U = 1.4 eV on Ti)", "starting_structure": "a calculated one from the Materials Project"}, "ground_state": {"method": "r²SCAN+U", "program": "dft", "energy_above_hull_meV_per_atom": 107, "magnetic_order": "ferrimagnetic", "kind_of_order_is_decided_in_this_method": false}, "notes_on_the_results": {"notes": ["Where the gap without exact exchange is narrow or closed, as it is here, HSE06's electronic permittivity can be far off.", "The remaining notes are on the crystal's structure and ground state.", "The crystal's relaxation began in space group Cm with 13 atoms in the primitive cell, and didn't keep that symmetry.", "Another structure of this formula, one from the Materials Project in space group P1 too but with its atoms arranged differently, lies 29 meV per atom below the crystal.", "Its opposed Ti moments are equal, as in an antiferromagnet, and it counts as ferrimagnetic only because no symmetry relates their sites.", "Against the structure on which the magnetic orders were first compared, the lowest one's relaxation shifts atoms by up to 0.08 Å."]}, "run_times": {"this_property": ["HSE06 single point (26 atoms, 36 k-points, spin-polarised): 18 min on 16 vCPUs (AMD EPYC).", "HSE06 DFPT permittivity and Born charges with their ground state (26 atoms, 36 k-points, further k-points of its own for the field's response, spin-polarised): 18 min on 32 vCPUs (AMD EPYC).", "Together these used 14 vCPU-hours."]}}